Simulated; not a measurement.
{"formula": "C16H10", "space_group": "P2_1/c", "property": "orbital make-up of the electronic states", "method": {"name": "r²SCAN+rVV10, with Löwdin's projections of the states", "program": "our DFT code", "known_error": "In our tests on 61 crystals, our DFT code and VASP agreed within 0.05 eV on a centre and 1 point on a share nine times in ten, but another choice of orbitals often changes a share by 10 to 60% of itself, and typically moves a centre by 0.1 eV, or by 0.3 for an early metal's d and 0.7 for a metal's p."}, "notes": ["Our DFT code projects the states on free atoms' orbitals, made orthogonal by Löwdin's method, and our own script averages over energy, so counts and shares are approximate.", "A shell's centre is the mean energy of the middle 80% of its filled states, over all its element's atoms, and its marks are the means around their 10% and 90% points. Its count includes its share of the bonds, so a formally empty shell has one too.", "Energies are from the valence-band top, and states are counted down to −12 eV, or −17 for C 2p. A shell may have gaps between its marks, so its centre is a mean and needn't be a level. Weight in a distant band can pull a mark far out, and the centre too.", "The shares of the highest filled and the lowest empty state are means over any states that are degenerate with them. Those within 0.3 eV can differ, since a flatter band nearby can outweigh that state.", "The rest of the states lies in shells that aren't named, such as most elements' outer s, or in no orbital, as between the atoms.", "The remaining notes are on the crystal's structure and ground state.", "In a crystal of molecules, the gap in r²SCAN+rVV10 was typically 35 to 45% narrower than by G₀W₀ in our tests."], "structure": {"cell": {"a": 6.471, "b": 5.932, "c": 14.202, "beta": 102.69}, "sites": [["C", "4e", 0.0013, 0.2149, 0.1656], ["C", "4e", 0.0962, 0.7112, 0.6037], ["C", "4e", 0.1163, 0.1453, 0.9067], ["C", "4e", 0.1618, 0.5706, 0.3757], ["C", "4e", 0.2113, 0.1478, 0.1761], ["C", "4e", 0.2577, 0.565, 0.6449], ["C", "4e", 0.2811, 0.2052, 0.4471], ["C", "4e", 0.4225, 0.0728, 0.4809], ["H", "4e", 0.0359, 0.6195, 0.8105], ["H", "4e", 0.1321, 0.624, 0.0785], ["H", "4e", 0.3252, 0.6241, 0.3854], ["H", "4e", 0.3384, 0.2623, 0.2076], ["H", "4e", 0.4205, 0.6178, 0.6512]], "relaxed_in": "r²SCAN+rVV10", "starting_structure": "a measured one from the Crystallography Open Database"}, "values": {"filled_shells": {"C 2p": {"electrons_per_atom": 3.1, "centre_eV": -5.37, "lower_mark_eV": -11.9, "upper_mark_eV": -1.2}, "H 1s": {"electrons_per_atom": 0.7, "centre_eV": -6.08, "lower_mark_eV": -10.2, "upper_mark_eV": -3.5}}, "shares_within_0.3_eV_of_the_valence_band_top_percent": {"C 2p": 99}, "shares_within_0.3_eV_of_the_conduction_band_bottom_percent": {"C 2p": 97, "the rest": 3}, "shares_of_the_highest_filled_state_percent": {"C 2p": 100}, "shares_of_the_lowest_empty_state_percent": {"C 2p": 97, "the rest": 3}}, "ground_state": {"method": "r²SCAN+rVV10", "program": "our DFT code", "energy_above_hull_meV_per_atom": 300, "magnetic_order": "none"}, "run_times": {"this_property": ["Our DFT code, r²SCAN+rVV10 single point with density of states (52 atoms, 60 k-points, 360-point k-mesh for the density of states): 67 s on 16 vCPUs (AMD EPYC)."]}}